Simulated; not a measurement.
{"formula": "NaLiBe2F6", "space_group": "C2/c", "property": "relaxed structure and formation energy", "method": {"name": "r²SCAN", "program": "dft", "known_error": "On oxides and halides in our tests, it missed measured formation enthalpies by 0.07 eV per atom and volumes by 1% on average. Its competing phases and elements may have used any of our builds. Put on one zero, their energies agreed within 0.13 meV per atom in nine of ten, but about one magnetic run in fifty ended in another state."}, "notes": ["A learned potential took the relaxation's first steps, and DFT finished it. No distortion of lower symmetry was looked for, except any that an order of spins or orbitals brings, so the crystal may be unstable against one.", "The hull is built from a list of measured and predicted phases of these elements, in the same method. Most of those were relaxed by a learned potential and then loosely by DFT, which in a few left the potential's cell as it was.", "A label such as F1 counts that element's sites, in the structure's order.", "The formation energy is relative to bcc Na, bcc Li, hcp Be and F₂ molecules.", "The gap of a halide in r²SCAN is typically 25 to 35% too narrow, by our tests."], "structure": {"cell": {"a": 9.498, "b": 9.421, "c": 5.196, "beta": 109.8}, "sites": [["Na", "4e", 0, 0.1053, 0.25], ["Li", "4e", 0, 0.7666, 0.25], ["Be", "8f", 0.1955, 0.4178, 0.2044], ["F", "8f", 0.1157, 0.2782, 0.1052], ["F", "8f", 0.1317, 0.0943, 0.69], ["F", "8f", 0.1511, 0.4763, 0.4527]], "relaxed_in": "r²SCAN", "before_relaxation": {"source": "a calculated one from the Alexandria database", "space_group": "C2/c", "cell": {"a": 9.658, "b": 9.627, "c": 5.231, "beta": 109.15}, "sites": [["Na", "4e", 0, 0.1049, 0.25], ["Li", "4e", 0, 0.7633, 0.25], ["Be", "8f", 0.1972, 0.4179, 0.2057], ["F", "8f", 0.1156, 0.2805, 0.1092], ["F", "8f", 0.132, 0.0968, 0.6913], ["F", "8f", 0.154, 0.4785, 0.4533]]}}, "values": {"formation_energy_eV_per_atom": -3.348, "energy_above_hull_meV_per_atom": 22, "cohesive_energy_eV_per_atom": 4.9, "band_gap_eV": 8.51, "gap_is_direct": false, "least_direct_gap_eV": 8.54, "density_g_per_cm3": 2.46, "volume_Å3_per_atom": 10.94, "magnetic_order": "none", "dimensions_of_bonding": 3, "is_polar": false, "nearest_neighbours_Å": {"Be–F": 1.52, "Li–F": 1.85, "Na–F": 2.21}, "neighbours": {"Na": "6 F (2 at 2.21, 2 at 2.23 and 2 at 2.34 Å) [NaF₆ octahedron, angles 73 to 102°]", "Li": "4 F (2 at 1.85 and 2 at 1.91 Å) [LiF₄, with angles of 93, 97, 101 and 154°]", "Be": "4 F at 1.52 to 1.59 Å [BeF₄ tetrahedron, angles 106 to 114°]", "F1": "1 Be at 1.52 Å, 1 Li at 1.85 Å and 1 Na at 2.23 Å", "F2": "1 Be at 1.55 Å, 1 Li at 1.91 Å and 2 Na at 2.21 and 2.34 Å", "F3": "2 Be at 1.58 and 1.59 Å (145° apart)"}, "shortest_distances_of_other_pairs_Å": {"Na–Li": 2.86, "Li–Be": 3.01, "Be–Be": 3.02, "Na–Na": 3.27, "Na–Be": 3.3}, "lowest_mixture_of_other_formulas": [{"formula": "NaLiBeF4", "space_group": "Pnma", "share_of_atoms": 0.7, "formation_energy_eV_per_atom": -3.295, "structure_is_from": "the Materials Project"}, {"formula": "BeF2", "space_group": "P3_121", "share_of_atoms": 0.3, "formation_energy_eV_per_atom": -3.503, "structure_is_from": "the Materials Project"}], "energy_above_that_mixture_meV_per_atom": 10}, "notes_on_the_results": {"notes": ["Through its 6 F, Na shares edges with 2 Na and 3 Li, and corners with 6 Be. Through its 4 F, Li shares edges with 3 Na, and corners with 4 Be. Through its 4 F, Be shares corners with 3 Na, 2 Li and 2 Be (Be–F–Be 145°).", "The crystal lies 22 meV per atom above another structure of this formula, one from our own calculations in space group C2/c too but with its atoms arranged differently. That structure has a formation energy of −3.370 eV per atom and 9.8 Å³ per atom, and is listed with 20 atoms in its primitive cell. On its own mesh of k-points, that structure's gap is 8.8 eV in r²SCAN.", "No moments survive from a start with parallel spins.", "The band gap is indirect, from the zone-boundary point k = (0, 1, 0) to Γ. The least direct gap lies at Γ. Here k is in the reciprocal axes of the conventional cell."]}, "run_times": {"relaxation_and_ground_state": ["The learned potential PET-MAD, first guess at the structure, which DFT may not use (20 atoms): 19 s on 4 vCPUs (AMD EPYC).", "r²SCAN single point (20 atoms, 45 k-points, spin-polarised): 16 s on 4 vCPUs (Intel Xeon).", "r²SCAN single point (20 atoms, 168 k-points): 13 s on 16 vCPUs (AMD EPYC).", "r²SCAN relaxation (20 atoms, 45 k-points, 5 steps): 5 s on 16 vCPUs (Intel Xeon).", "r²SCAN single point with band energies (20 atoms, 45 k-points, bands at 105 k-points): 10 s on 16 vCPUs (Intel Xeon).", "r²SCAN single point with band energies (20 atoms, 45 k-points, bands at 10 k-points): 8 s on 4 vCPUs (Intel Xeon).", "Together these used 10 vCPU-minutes."]}}